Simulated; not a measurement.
{"formula": "Cu2CdSnS4", "space_group": "I-42m", "property": "point defect", "of": {"defect": "Eu on Cd's site"}, "method": {"name": "r²SCAN supercell at one k-point, searched from several starting structures in PBEsol, corrected for its size, and set against HSE06's band edges, with the energies of the states that are stable or nearly so from a larger supercell of 128 atoms", "program": "VASP 6.6.1, with our DFT code for the band edges and the permittivity, and pydefect 0.10.1 for the correction", "known_error": "Levels of a 4f shell weren't checked against measurement, but in r²SCAN Eu's lay 1.1 and 2.9 eV nearer the valence band, in two crystals, than an empirical model of spectra puts them; formation energies were 0.5 eV off for Schottky and Frenkel pairs, nearly all in halides, and a like calculation of neutral oxygen vacancies was 0.8 eV off; those tests had no larger supercell."}, "notes": ["Charges from +1 to −1 were calculated, in a supercell of 48 atoms whose images lie 10.4 Å apart. There, at one mean-value k-point, away from Γ, VASP relaxed eight defect structures with PBEsol, and then, with r²SCAN, the best at each charge that the defect held. A relaxation stops, often at its first step in the second functional, once it is predicted to gain under 4 meV more in the first or 8 meV in the second, and that gain is counted. One that runs out of steps may have up to 50 meV left. The size correction (after Kumagai and Oba) uses a static permittivity of 11.6 to 11.7 by axis, from our DFT code's perturbation theory with r²SCAN. That functional gives this crystal a direct gap of only 0.29 eV, so the permittivity is a rough one, from a coarse k-mesh that avoids the points of high symmetry.", "Where Eu has a partly filled d or f shell, its levels are less sure, since r²SCAN misplaces such a shell. Spin–orbit coupling is left out, though it is strong in the f shell of Eu.", "Each charge's spin was set by Hund's rule. Only the nearest neighbours are listed, so longer bonds may be left out.", "The remaining notes are on the crystal's structure and ground state.", "r²SCAN puts Cu's and Ag's filled d levels too high, so such a compound's gap is typically 0.6 to 1.1 eV too narrow, and can close."], "caution": "Some of these results are doubtful; see the notes after them.", "structure": {"cell": {"a": 5.582, "c": 10.882}, "sites": [["Cu", "4d", 0, 0.5, 0.25], ["Cd", "2a", 0, 0, 0], ["Sn", "2b", 0, 0, 0.5], ["S", "8i", 0.2416, 0.2416, 0.3603]], "relaxed_in": "r²SCAN", "starting_structure": "a calculated one from the Materials Project"}, "values": {"host_band_gap_eV": 1.06, "stable_charges": [0], "transition_levels": [], "formation_energy_with_fermi_level_at_valence_band_top_eV": {"0": 1.08}, "formation_energy_with_fermi_level_in_mid_gap_eV": 1.08, "growth_for_these_energies": {"favours_the_defect": "most", "chemical_potentials_from_elements_at_0_K_eV": {"Eu": -4.24, "Cd": -0.78}, "in_equilibrium_with": ["the phases into which the crystal would decompose, in its place", "solid SnS from the Materials Project", "solid Cu₃SnS₄ from Alexandria", "solid Eu₂CuS₃ (structure by analogy)"]}, "unpaired_electrons": {"0": 7}}, "ground_state": {"method": "r²SCAN", "program": "our DFT code", "energy_above_hull_meV_per_atom": 6, "magnetic_order": "none"}, "notes_on_the_results": {"notes": ["Aligned by the mean electrostatic potential, HSE06's valence-band top lies 0.64 eV below r²SCAN's, and its conduction-band bottom 0.13 eV above r²SCAN's, whose gap is 0.30 eV with the supercell's settings. These values leave out spin–orbit coupling, which narrows the ground state's gap by 0.03 eV. Unless it is said below, a deep level stays put while those edges move, so its depth changes by that edge's shift.", "With r²SCAN, VASP also relaxed the states that are stable or nearly so in a larger supercell, of 128 atoms whose images lie 15.6 Å apart, and corrected them likewise. That changed their energies by −0.04 eV at +1 and −0.01 eV at 0. The results include those changes, while the structures and any other state's energy are the first cell's. Counting from the valence-band top, the first cell alone gave no level in the gap.", "The defect is neutral at every Fermi level, with no level in the gap.", "At a charge of 0, with seven unpaired electrons and 98% of the atoms' spin on one Eu, it has 4 S at 2.76 Å, where Cd had 4 S at 2.54 Å.", "These energies put the crystal 6 meV per atom above its competing phases of other formulas, which is within the functional's error, so it is taken as level with them, which narrows the chemical potentials' range or fixes them.", "These further numbers aren't settled. A state at a charge of +1 isn't counted, since a carrier is too loosely held for this method to be trusted on its energy. If it is counted, then by r²SCAN's own states, at +1, 0 and −1, (+1/0) lies 0.02 eV above the valence-band top. A carrier in a wide orbital is counted from its band edge there, and moves with it from r²SCAN to HSE06. The energy of so spread a hole depends on the cell. At its one k-point, the perfect crystal's highest filled level lies 0.11 eV below the valence-band top."]}, "run_times": {"this_property": ["Our DFT code, HSE06 single point with band energies (8 atoms, 5×5×5 k-mesh, bands at 2 k-points): 56 s on 16 vCPUs (AMD EPYC).", "Our DFT code, r²SCAN single point with band energies (8 atoms, 147 k-points, bands at 4 k-points): 10 s on 4 vCPUs (AMD EPYC).", "Our DFT code, r²SCAN DFPT permittivity and Born charges with their ground state (8 atoms, 75 k-points): 9.0 min on 4 vCPUs (AMD EPYC).", "Our DFT code, r²SCAN DFPT Γ-point phonons with their ground state (8 atoms, 75 k-points): 8.0 min on 16 vCPUs (AMD EPYC).", "pydefect, finite-size charge corrections, 9 runs: 2 to 3 s each on 4 vCPUs, summing to 20 s.", "Its runs, timed or not, include those on the perfect crystal, and any on an element, but not those behind its hull of competing phases."]}}